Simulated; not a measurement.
{"material": "Gd₃Si₅ on GaN(000-1)", "family": "contacts to nitride semiconductors", "design": {"semiconductor": "GaN", "face": "(000-1)", "contact": "Gd3Si5"}, "name": "Gd₃Si₅ on GaN(000-1)", "semiconductor": "GaN", "semiconductor_face": "(000-1)", "contact": "Gd3Si5", "contact_structure": "AlB₂ type with ordered vacancies", "contact_space_group": "P-62m", "spin": "none, so any magnetic order is left out", "terminating_element": null, "segregated_element": null, "method": "Periodic cells of alternating semiconductor and contact, each with two interfaces and its own orientation of the contact, which takes the strain. The learned potential PET-MAD chose each cell's endings and arrangement. Our DFT code then relaxed all but the semiconductor's middle in r²SCAN (PAW, 480 eV). A barrier joins r²SCAN's Fermi level to the bulk's HSE06 band edges through the electrostatic potential in that middle, with spin–orbit coupling in the valence edge. It is the named face's, and the interface energy is the mean of that face's and the opposite one's. The interface energy is against the bulk semiconductor and the strained contact, whose strain energy is the learned potential's, at the chemical potentials given, which are in the middle of any range that is left free, and against the pure element for any added atoms. That with no reservoir has each cell at the potentials that favour it least, of those that the two crystals allow. A relaxation has settled once its forces are under 0.12 eV/Å and the next step promises under 0.03 eV, or once they are under 0.35 eV/Å and two steps have gained under 0.03 eV.", "check_against_measurements": {"summary": "This method failed its comparison with measurements on such contacts. Against published electron barriers of 13 contacts on GaN and AlN, it was 1.16 eV off (root mean square), though studies of n-type and p-type layers differ by more than that among themselves. Within one study, the difference between two contacts was 1.00 eV off, which is worse than the 0.42 eV of predicting none. AlGaN₂, BN, most compounds and interface energies are unchecked. That comparison came before the search was made to favour stoichiometric faces, and a rerun of most of its cases was still worse than predicting none. The calculated gaps of GaN and AlN are 3.15 and 5.61 eV, against a measured 3.43 (Liu et al., MRS Proceedings) and 6.02 (Physical Review B 82, 075208, 2010). So these values are this method's, and aren't known to be a real contact's.", "properties": {}}, "known_limit": "Where our DFT code holds a lanthanide's 4f shell in the core, it uses pslibrary's PAW files with an added f projector. That projector was set by agreement with VASP, so a repeat in VASP isn't wholly independent.", "notes": ["with one cell, the barrier is that of the arrangement found, and another search could give a different one", "on this polar face the barrier is rough, as the potential's slope in the semiconductor's middle is followed in a straight line to the face", "the 4f electrons of Gd are held in the core, as for a trivalent atom", "every interface is clean and at 0 K; the search lets the outer 3 to 4 Å of each crystal mix, which for a reactive metal can take up most or all of the contact, as that may be only 11 Å thick", "the search is short and can miss the lowest arrangement, and the barriers have no image lowering or band bending", "the k-mesh is shifted to leave out the zone's centre, so states at a band's very edge aren't sampled; a negative barrier means that the Fermi level lies in the band, and its size is rough", "VASP supplied the band edges' small steps from the k-mesh to the true extrema, and the spin–orbit shift", "the learned potential was given Y in place of Gd", "in choosing the cells, any more or less N than a stoichiometric face has was priced at whichever end of the semiconductor's range of chemical potentials favours it least", "the search could add or remove outer atoms, so the element that meets the contact needn't be the one that usually ends this face"], "electron_barrier_eV": 0.52, "hole_barrier_eV": 2.63, "hse06_band_gap_eV": 3.15, "interface_energy_J_per_m2": 0.43, "interface_energy_with_no_reservoir_J_per_m2": 1.39, "values_are": "means over the cells", "cells_without_a_result": 0, "barrier_standard_error_eV": 0.27, "barrier_standard_error_is": "from the 0.27 eV by which such a contact's cells usually scatter", "chemical_potentials_against_the_elements_eV": {"Ga": -0.65, "N": -0.65, "Gd": -0.98, "Si": -0.59}, "cells": [{"contact_face": "(0001)", "contact_strains_percent": [-4.8, -4.8], "area_angstrom2": 35.2, "formula": "Ga32Gd12N34Si15", "electron_barrier_eV": 0.52, "hole_barrier_eV": 2.63, "interface_energy_J_per_m2": 0.43, "rough_electron_barrier_at_the_opposite_face_eV": 0.5, "depth_of_the_deepest_atom_whose_bonding_differs_from_the_bulks_angstrom": 5.1, "k_mesh": [6, 6, 1], "largest_force_eV_per_angstrom": 0.13, "relaxation_settled": true, "thickest_mixed_layer_angstrom": 0.0, "contact_atoms": 27, "contact_atoms_over_3.6_angstrom_from_the_semiconductors": 20, "structure_from_the_learned_potential": {"lattice_angstrom": [[6.377, 0.0, 0.0], [3.188, 5.523, 0.0], [1.591, 0.462, 36.623]], "species": ["Si", "Si", "Si", "Si", "Si", "Gd", "Gd", "Gd", "N", "N", "N", "Ga", "Ga", "Ga", "N", "Ga", "N", "N", "Ga", "Ga", "Ga", "Ga", "N", "N", "N", "N", "Ga", "Ga", "Ga", "Ga", "N", "N", "N", "N", "Ga", "Ga", "Ga", "Ga", "N", "N", "N", "N", "Ga", "Ga", "Ga", "Ga", "N", "N", "N", "N", "Ga", "Ga", "Ga", "Ga", "N", "N", "N", "N", "Ga", "Ga", "Ga", "Ga", "N", "N", "N", "N", "Ga", "Ga", "Ga", "Ga", "N", "N", "N", "N", "Gd", "Gd", "Gd", "Si", "Si", "Si", "Si", "Si", "Gd", "Gd", "Gd", "Si", "Si", "Si", "Si", "Si", "Gd", "Gd", "Gd"], "cartesian_positions_angstrom": [[7.973, 5.07, -13.324], [2.453, -0.08, -13.252], [6.287, 1.378, -13.236], [2.435, 2.864, -13.229], [4.793, 3.224, -13.236], [3.748, 5.031, -10.935], [3.72, 1.405, -10.939], [6.901, 3.182, -10.87], [7.968, 5.092, -10.112], [1.615, 1.303, -10.07], [4.786, 3.245, -9.573], [4.776, -0.068, -8.288], [1.598, 0.948, -8.183], [3.496, 3.417, -7.914], [3.283, 5.387, -7.489], [6.011, 3.443, -7.818], [3.095, -0.11, -7.453], [7.954, 2.788, -7.485], [0.01, -0.007, -5.506], [1.594, 2.767, -5.49], [3.184, 0.003, -5.488], [4.782, 2.759, -5.561], [4.789, 0.921, -4.905], [6.376, 3.682, -4.87], [1.591, 0.923, -4.886], [3.19, 3.677, -4.874], [4.783, 0.92, -2.917], [6.377, 3.682, -2.917], [1.594, 0.92, -2.917], [3.188, 3.682, -2.917], [0.0, 0.0, -2.277], [1.594, 2.761, -2.277], [3.188, 0.0, -2.277], [4.783, 2.761, -2.277], [0.0, 0.0, -0.32], [1.594, 2.761, -0.32], [3.188, 0.0, -0.32], [4.783, 2.761, -0.32], [4.783, 0.92, 0.32], [6.377, 3.682, 0.32], [1.594, 0.92, 0.32], [3.188, 3.682, 0.32], [4.783, 0.92, 2.277], [6.377, 3.682, 2.277], [1.594, 0.92, 2.277], [3.188, 3.682, 2.277], [0.0, 0.0, 2.917], [1.594, 2.761, 2.917], [3.188, 0.0, 2.917], [4.783, 2.761, 2.917], [0.001, 0.003, 4.86], [1.595, 2.762, 4.857], [3.191, 0.004, 4.857], [4.782, 2.765, 4.857], [4.782, 0.926, 5.517], [6.377, 3.684, 5.511], [1.597, 0.922, 5.517], [3.186, 3.683, 5.517], [6.377, 3.686, 7.439], [4.789, 0.929, 7.449], [3.181, 3.689, 7.449], [1.594, 0.917, 7.45], [6.376, 0.004, 8.104], [6.384, 5.519, 8.114], [4.785, 2.776, 8.114], [7.96, 2.762, 8.113], [3.244, 0.014, 10.029], [4.751, 2.813, 10.028], [1.573, 2.714, 10.028], [0.0, 0.006, 10.027], [3.169, 3.694, 10.737], [1.596, 0.905, 10.737], [4.799, 0.939, 10.737], [6.378, 3.688, 10.932], [5.513, 1.867, 12.714], [8.378, 3.856, 12.711], [5.225, 5.343, 12.715], [4.005, 3.267, 14.771], [1.551, 1.848, 14.77], [4.004, 0.427, 14.77], [-0.004, 0.007, 14.787], [6.377, 3.686, 14.852], [5.252, 5.438, 16.926], [8.452, 3.784, 16.927], [5.418, 1.844, 16.927], [4.02, 0.408, 19.07], [6.379, 3.688, 19.067], [-0.002, 0.008, 19.068], [4.021, 3.29, 19.072], [1.527, 1.847, 19.072], [5.26, 5.427, 21.201], [8.441, 3.788, 21.202], [5.429, 1.855, 21.202]]}, "structure_relaxed_in_r2scan": {"lattice_angstrom": [[6.377, 0.0, 0.0], [3.188, 5.523, 0.0], [1.576, 0.504, 36.826]], "species": ["Si", "Si", "Si", "Si", "Si", "Gd", "Gd", "Gd", "N", "N", "N", "Ga", "Ga", "Ga", "N", "Ga", "N", "N", "Ga", "Ga", "Ga", "Ga", "N", "N", "N", "N", "Ga", "Ga", "Ga", "Ga", "N", "N", "N", "N", "Ga", "Ga", "Ga", "Ga", "N", "N", "N", "N", "Ga", "Ga", "Ga", "Ga", "N", "N", "N", "N", "Ga", "Ga", "Ga", "Ga", "N", "N", "N", "N", "Ga", "Ga", "Ga", "Ga", "N", "N", "N", "N", "Ga", "Ga", "Ga", "Ga", "N", "N", "N", "N", "Gd", "Gd", "Gd", "Si", "Si", "Si", "Si", "Si", "Gd", "Gd", "Gd", "Si", "Si", "Si", "Si", "Si", "Gd", "Gd", "Gd"], "cartesian_positions_angstrom": [[7.972, 5.032, -13.37], [2.447, -0.047, -13.348], [6.303, 1.329, -13.333], [2.446, 2.811, -13.291], [4.817, 3.208, -13.24], [3.732, 5.002, -11.055], [3.738, 1.371, -11.021], [6.93, 3.165, -11.005], [7.97, 5.032, -10.069], [1.615, 1.244, -10.082], [4.689, 3.131, -9.414], [4.703, 0.085, -8.317], [1.544, 0.919, -8.219], [3.272, 3.48, -8.087], [3.21, 5.39, -7.485], [5.928, 3.435, -7.803], [3.044, -0.124, -7.45], [7.902, 2.746, -7.481], [-0.005, -0.011, -5.521], [1.592, 2.762, -5.504], [3.177, 0.009, -5.5], [4.808, 2.776, -5.568], [4.782, 0.931, -4.898], [6.399, 3.698, -4.841], [1.58, 0.92, -4.876], [3.196, 3.672, -4.875], [4.783, 0.92, -2.917], [6.377, 3.682, -2.917], [1.594, 0.92, -2.917], [3.188, 3.682, -2.917], [0.0, 0.0, -2.277], [1.594, 2.761, -2.277], [3.188, 0.0, -2.277], [4.783, 2.761, -2.277], [0.0, 0.0, -0.32], [1.594, 2.761, -0.32], [3.188, 0.0, -0.32], [4.783, 2.761, -0.32], [4.783, 0.92, 0.32], [6.377, 3.682, 0.32], [1.594, 0.92, 0.32], [3.188, 3.682, 0.32], [4.783, 0.92, 2.277], [6.377, 3.682, 2.277], [1.594, 0.92, 2.277], [3.188, 3.682, 2.277], [0.0, 0.0, 2.917], [1.594, 2.761, 2.917], [3.188, 0.0, 2.917], [4.783, 2.761, 2.917], [0.003, 0.001, 4.874], [1.597, 2.76, 4.87], [3.192, 0.002, 4.87], [4.783, 2.763, 4.87], [4.785, 0.924, 5.506], [6.379, 3.683, 5.5], [1.599, 0.921, 5.507], [3.189, 3.681, 5.506], [6.378, 3.681, 7.45], [4.788, 0.924, 7.461], [3.181, 3.683, 7.462], [1.596, 0.913, 7.464], [6.376, -0.001, 8.078], [6.386, 5.514, 8.094], [4.785, 2.771, 8.095], [7.961, 2.758, 8.096], [3.234, 0.005, 10.043], [4.758, 2.796, 10.044], [1.58, 2.722, 10.049], [0.002, 0.0, 10.038], [3.172, 3.69, 10.71], [1.599, 0.899, 10.698], [4.802, 0.931, 10.713], [6.378, 3.682, 10.88], [5.53, 1.884, 12.776], [8.382, 3.904, 12.777], [5.218, 5.36, 12.78], [3.99, 3.275, 14.835], [1.551, 1.889, 14.83], [4.019, 0.43, 14.838], [0.017, 0.022, 14.857], [6.365, 3.7, 14.903], [5.259, 5.448, 17.0], [8.433, 3.836, 17.011], [5.431, 1.864, 17.003], [4.024, 0.419, 19.169], [6.368, 3.693, 19.181], [0.015, 0.023, 19.171], [3.997, 3.283, 19.185], [1.548, 1.87, 19.174], [5.262, 5.438, 21.324], [8.428, 3.809, 21.332], [5.437, 1.871, 21.326]]}}], "notes_on_the_results": {"notes": ["the search could add or remove atoms at the chemical potentials given, as if from a reservoir, and the interface energy includes what that gained; had the two crystals been their only source, with pure elements left over, the same cells would give 1.39 J/m², or less if those elements reacted in turn"]}, "run_times": ["structure search with the learned potential PET-MAD (93 atoms): 630 s on 16 vCPUs (AMD EPYC).", "r²SCAN relaxation in our DFT code (93 atoms): 223 s on 16 vCPUs (AMD EPYC).", "r²SCAN single point in our DFT code (93 atoms): 451 s on 16 vCPUs (Intel Xeon)."]}